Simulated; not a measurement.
{"formula": "LaScTeO6", "space_group": "P-31c", "property": "phonon spectrum", "method": {"name": "harmonic phonons by finite displacements in r²SCAN", "program": "The DFT code for the forces and phonopy 4.13 for the interpolation, with our own scripts for the force constants and sums", "known_error": "In our tests of r²SCAN on insulators without moments, the highest optical frequency at Γ, without any longitudinal shift, was typically 1.3% from the measured one (91 crystals) and the entropy at 298 K 1.2% (62), with nine in ten within about 6 and 4%, but one soft polar mode was 30% too low."}, "notes": ["The force constants are from frozen waves at 4 distinct wavevectors, on a superlattice that is at least 10 Å across.", "The LO–TO splitting is from Born charges and ε∞ found by perturbation theory with r²SCAN.", "The optical frequencies at Γ are without the shift of the longitudinal modes.", "The sums over the modes are given whether or not the crystal survives to each temperature, and leave out anharmonicity and thermal expansion.", "An instability between the calculated wavevectors could be missed, as could a weak one to a uniform strain.", "The Debye temperature is that of a Debye spectrum with the same mean frequency, and can lie far from the usual one, which rests on the sound waves.", "The dispersion's lines are in the reciprocal axes of the conventional cell, and run from Γ up to the wave that doubles the primitive cell. A point with * is interpolated, which is least sure for the lowest branches, and can make a real mode imaginary. At ζ = 0 the longitudinal modes have their shift for that direction.", "The values leave out spin–orbit coupling.", "The remaining notes are on the crystal's structure and ground state.", "The gap in r²SCAN is typically 20 to 30% too narrow, by our tests."], "values": {"has_imaginary_modes": false, "highest_frequency_cm-1": 726, "optical_frequencies_at_gamma_cm-1": [91, 91, 98, 98, 108, 122, 125, 125, 169, 177, 181, 187, 187, 220, 220, 248, 285, 304, 313, 313, 326, 326, 337, 350, 350, 352, 352, 405, 405, 418, 418, 472, 475, 475, 480, 480, 526, 547, 547, 566, 566, 583, 587, 598, 626, 626, 637, 637, 700, 701, 720], "highest_longitudinal_frequency_at_gamma_cm-1": 726, "frequencies_at_zone_boundary_cm-1": {"M": [19, 71, 75, 88, 101, 106, 110, 116, 125, 127, 144, 166, 179, 180, 221, 223, 229, 236, 255, 260, 278, 290, 293, 297, 302, 303, 341, 349, 358, 366, 437, 439, 444, 462, 464, 471, 472, 475, 509, 512, 560, 570, 592, 596, 601, 602, 608, 610, 628, 643, 682, 698, 706, 707], "A": [53, 53, 53, 53, 82, 82, 118, 118, 118, 118, 155, 155, 187, 187, 204, 204, 204, 204, 273, 273, 320, 320, 320, 320, 326, 326, 351, 351, 351, 351, 411, 411, 411, 411, 478, 478, 478, 478, 528, 528, 556, 556, 556, 556, 585, 585, 632, 632, 632, 632, 700, 700, 720, 720], "L": [66, 66, 83, 83, 90, 90, 113, 113, 124, 124, 157, 157, 179, 179, 219, 219, 237, 237, 260, 260, 279, 279, 295, 295, 304, 304, 345, 345, 363, 363, 441, 441, 446, 446, 470, 470, 477, 477, 508, 508, 564, 564, 593, 593, 602, 602, 608, 608, 637, 637, 691, 691, 706, 706]}, "dispersion_cm-1": {"(ζ, 0, 0)": {"ζ = 0": [0, 0, 0, 91, 91, 98, 98, 108, 122, 125, 154, 169, 177, 181, 187, 188, 220, 220, 248, 285, 304, 313, 326, 326, 332, 337, 350, 352, 352, 356, 405, 418, 418, 440, 472, 475, 480, 480, 526, 533, 547, 566, 566, 583, 586, 587, 598, 626, 637, 637, 700, 701, 720, 726], "ζ = 1/4*": [43, 63, 68, 95, 98, 106, 106, 112, 118, 124, 145, 164, 164, 174, 202, 205, 218, 227, 252, 272, 289, 307, 312, 315, 321, 333, 348, 348, 350, 360, 421, 426, 430, 453, 466, 472, 476, 490, 501, 525, 562, 568, 576, 587, 597, 600, 601, 618, 632, 639, 700, 701, 702, 718], "ζ = 1/2": [19, 71, 75, 88, 101, 106, 110, 116, 125, 127, 144, 166, 179, 180, 221, 223, 229, 236, 255, 260, 278, 290, 293, 297, 302, 303, 341, 349, 358, 366, 437, 439, 444, 462, 464, 471, 472, 475, 509, 512, 560, 570, 592, 596, 601, 602, 608, 610, 628, 643, 682, 698, 706, 707]}, "(ζ, ζ, 0)": {"ζ = 0": [0, 0, 0, 91, 91, 98, 98, 108, 122, 125, 154, 169, 177, 181, 187, 188, 220, 220, 248, 285, 304, 313, 326, 326, 332, 337, 350, 352, 352, 356, 405, 418, 418, 440, 472, 475, 480, 480, 526, 533, 547, 566, 566, 583, 586, 587, 598, 626, 637, 637, 700, 701, 720, 726], "ζ = 1/3*": [74, 74, 85, 85, 111, 111, 114, 121, 128, 128, 135, 135, 191, 198, 198, 203, 241, 241, 249, 249, 279, 279, 310, 310, 316, 324, 324, 327, 361, 367, 426, 426, 461, 462, 464, 464, 468, 486, 509, 509, 577, 578, 578, 581, 600, 600, 608, 608, 646, 646, 680, 689, 707, 707], "ζ = 1/2": [19, 71, 75, 88, 101, 106, 110, 116, 125, 127, 144, 166, 179, 180, 221, 223, 229, 236, 255, 260, 278, 290, 293, 297, 302, 303, 341, 349, 358, 366, 437, 439, 444, 462, 464, 471, 472, 475, 509, 512, 560, 570, 592, 596, 601, 602, 608, 610, 628, 643, 682, 698, 706, 707]}, "(0, 0, ζ)": {"ζ = 0": [0, 0, 0, 91, 91, 98, 98, 122, 125, 125, 142, 169, 177, 187, 187, 189, 220, 220, 275, 285, 304, 313, 313, 326, 326, 337, 350, 350, 352, 352, 405, 405, 418, 418, 475, 475, 480, 480, 526, 531, 547, 547, 566, 566, 583, 587, 626, 626, 637, 637, 700, 701, 720, 720], "ζ = 1/4*": [27, 27, 43, 75, 75, 109, 109, 111, 123, 123, 146, 163, 183, 189, 192, 192, 215, 215, 274, 278, 314, 315, 315, 324, 324, 334, 350, 350, 351, 351, 407, 407, 416, 416, 476, 476, 479, 479, 526, 530, 550, 550, 563, 563, 584, 587, 628, 628, 636, 636, 700, 701, 720, 720], "ζ = 1/2": [53, 53, 53, 53, 82, 82, 118, 118, 118, 118, 155, 155, 187, 187, 204, 204, 204, 204, 273, 273, 320, 320, 320, 320, 326, 326, 351, 351, 351, 351, 411, 411, 411, 411, 478, 478, 478, 478, 528, 528, 556, 556, 556, 556, 585, 585, 632, 632, 632, 632, 700, 700, 720, 720]}}, "density_of_states": {"bin_width_cm-1": 40, "percent_of_modes": [0, 5, 11, 6, 5, 6, 5, 8, 8, 2, 5, 9, 5, 2, 8, 9, 2, 7, 0]}, "mean_frequency_cm-1": 365, "mean_frequency_by_element_cm-1": {"La": 116, "Sc": 292, "Te": 256, "O": 437}, "debye_temperature_of_the_mean_frequency_K": 700, "widest_gap_cm-1": 32, "branch_groups": [{"branches": 30, "range_cm-1": [0, 373], "kinetic_energy_percent": {"O": 48, "La": 20, "Sc": 16, "Te": 15}}, {"branches": 10, "range_cm-1": [405, 533], "kinetic_energy_percent": {"O": 84}}, {"branches": 14, "range_cm-1": [547, 726], "kinetic_energy_percent": {"O": 93}}], "zero_point_energy_meV_per_atom": 67.9, "vibrational_free_energy_meV_per_atom": {"50 K": 68, "100 K": 66, "200 K": 57, "298 K": 40, "600 K": -46, "1000 K": -215}, "vibrational_entropy_J_per_K_mol_atoms": {"50 K": 1.5, "100 K": 5.1, "200 K": 12.7, "298 K": 19.5, "600 K": 34.3, "1000 K": 46.5}, "isochoric_heat_capacity_J_per_K_mol_atoms": {"50 K": 3.2, "100 K": 7.6, "200 K": 14.7, "298 K": 18.8, "600 K": 23.0, "1000 K": 24.2}, "isochoric_specific_heat_at_298_K_J_per_g_K": 0.416, "mean_on_site_force_constant_N_per_m": {"La": 145, "Sc": 274, "Te": 747, "O": 210}, "rms_displacement_along_one_axis_at_298_K_Å": {"La": 0.081, "Sc": 0.076, "Te": 0.063, "O": 0.09}, "rms_displacement_along_one_axis_at_0_K_Å": {"La": 0.035, "Sc": 0.042, "Te": 0.029, "O": 0.057}, "rms_displacement_by_axis_at_298_K_Å": {"La": {"c": 0.068, "perpendicular to c": 0.087}, "Sc": {"c": 0.093, "perpendicular to c": 0.066}, "Te": {"c": 0.069, "perpendicular to c": 0.06}, "O": {"c": 0.093, "perpendicular to c": 0.089}}}, "structure": {"cell": {"a": 5.348, "c": 10.247}, "sites": [["La", "2b", 0, 0, 0], ["Sc", "2c", "1/3", "2/3", 0.25], ["Te", "2d", "2/3", "1/3", 0.25], ["O", "12i", 0.0249, 0.3809, 0.6437]], "relaxed_in": "r²SCAN", "starting_structure": "a calculated one from the Alexandria database"}, "ground_state": {"method": "r²SCAN", "program": "dft", "energy_above_hull_meV_per_atom": 7, "magnetic_order": "none"}, "notes_on_the_results": {"notes": ["The zone's boundary is listed only where a wave doubles the cell. The softest mode there has 60% of its kinetic energy on La, 17% on O, 12% on Sc and 11% on Te, and moves the atoms mostly perpendicular to c. La moves furthest."]}, "run_times": {"this_property": ["r²SCAN single point (18 atoms, 96 k-points): 15 s on 4 vCPUs (AMD EPYC).", "r²SCAN single point, 47 runs: from 11 s (18 atoms, 96 k-points) to 42 s (36 atoms, 48 k-points) on 16 vCPUs (AMD EPYC), summing to 21 min.", "r²SCAN DFPT permittivity and Born charges with their ground state (18 atoms, 48 k-points, further k-points of its own for the field's response): 14 s on 16 vCPUs (AMD EPYC).", "phonopy, phonon spectrum and thermal properties from given force constants (18 atoms): 6 s on 4 vCPUs (AMD EPYC).", "phonopy, phonon density of states from given force constants (18 atoms): 4 s on 4 vCPUs (AMD EPYC).", "phonopy, phonon dispersion from given force constants (18 atoms): 2 s on 4 vCPUs (AMD EPYC).", "Together these used 5.6 vCPU-hours."]}}